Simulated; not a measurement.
{"formula": "CuGa2O4", "space_group": "P4_122", "property": "orbital make-up of the electronic states", "method": {"name": "r²SCAN+U (U = 3 eV on Cu), with Löwdin's projections of the states", "program": "our DFT code", "known_error": "In our tests on eleven compounds of Cr to Ni, VASP's U, which acts on other orbitals than our DFT code's, gave the d states 1 to 9 points more of the valence edge, in one made the lowest empty state another band's, and moved the d states' centre up by up to 0.4 eV and the anion's p down by up to 0.6 in the five where those were compared, while another choice of orbitals often changes a share by 10 to 60% of itself."}, "notes": ["Our DFT code projects the states on free atoms' orbitals, made orthogonal by Löwdin's method, and our own script averages over energy, so counts and shares are approximate.", "A shell's centre is the mean energy of the middle 80% of its filled states, over all its element's atoms, and its marks are the means around their 10% and 90% points. Its count includes its share of the bonds, so a formally empty shell has one too.", "What a shell has below the lowest energy that is counted, as in the 2s bands of N, O and F, is left out, so its count can be short.", "Energies are from the valence-band top, and states are counted down to −12 eV, or −17 for Ga 4s. A shell may have gaps between its marks, so its centre is a mean and needn't be a level. Weight in a distant band can pull a mark far out, and the centre too.", "The U lowers the filled states of the shell that it acts on and raises the empty ones, so these figures depend on its size.", "The shares of the highest filled and the lowest empty state are means over any states that are degenerate with them. Those within 0.3 eV can differ, since a flatter band nearby can outweigh that state.", "The rest of the states lies in shells that aren't named, such as most elements' outer s, or in no orbital, as between the atoms. Most metals' empty p shells aren't projected on, so their neighbours' counts and shares take in part of that weight.", "The remaining notes are on the crystal's structure and ground state.", "In our tests on ten oxides and oxychlorides of divalent Cu, the gap in r²SCAN with a U missed measured ones by 0.4 eV on average, and was from 1.0 too narrow to 0.4 too wide.", "r²SCAN+U can choose the wrong magnetic order, or give one to a crystal that really has none."], "caution": "The crystal's structure or ground state is in some doubt; see the notes after the results.", "values": {"filled_shells": {"Cu 3d": {"electrons_per_atom": 9.2, "centre_eV": -3.35, "lower_mark_eV": -5.6, "upper_mark_eV": -1.1}, "Ga 4s": {"electrons_per_atom": 0.5, "centre_eV": -6.36, "lower_mark_eV": -7.8, "upper_mark_eV": -3.7}, "Ga 4p": {"electrons_per_atom": 0.7, "centre_eV": -4.33, "lower_mark_eV": -6.4, "upper_mark_eV": -2.1}, "O 2p": {"electrons_per_atom": 5.0, "centre_eV": -3.23, "lower_mark_eV": -6.2, "upper_mark_eV": -0.9}}, "shares_within_0.3_eV_of_the_valence_band_top_percent": {"O 2p": 59, "Cu 3d": 37, "Ga 4p": 1, "the rest": 3}, "shares_within_0.3_eV_of_the_conduction_band_bottom_percent": {"Cu 3d": 68, "O 2p": 25, "Ga 4p": 2, "Ga 4s": 1, "the rest": 5}, "shares_of_the_highest_filled_state_percent": {"O 2p": 62, "Cu 3d": 34, "Ga 4p": 1, "the rest": 3}, "shares_of_the_lowest_empty_state_percent": {"Cu 3d": 67, "O 2p": 24, "Ga 4p": 2, "Ga 4s": 1, "the rest": 5}}, "structure": {"cell": {"a": 5.756, "c": 8.638}, "sites": [["Cu", "4a", 0, 0.241, 0], ["Ga", "4b", 0.5, 0.2417, 0], ["Ga", "4c", 0.2549, 0.2549, 0.375], ["O", "8d", 0.0148, 0.2573, 0.7396], ["O", "8d", 0.2573, 0.4837, 0.9901]], "relaxed_in": "r²SCAN+U (U = 3 eV on Cu)", "starting_structure": "a calculated one from the Open Quantum Materials Database"}, "ground_state": {"method": "r²SCAN+U", "program": "our DFT code", "energy_above_hull_meV_per_atom": 21, "magnetic_order": "antiferromagnetic"}, "notes_on_the_results": {"notes": ["The remaining notes are on the crystal's structure and ground state.", "The electrons with a U may settle in several states, and this is the lowest that a search found in this cell."]}, "run_times": {"this_property": ["Our DFT code, r²SCAN+U single point with density of states (56 atoms, 3×3×3 k-mesh, 7×7×7 k-mesh for the density of states, spin-polarised): 3.0 min on 16 vCPUs (AMD EPYC)."]}}